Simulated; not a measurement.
{"molecule": "Cu(nacnac)(PH3)", "what": "The cross section and rate for the ionisation of (N,N'-dimethyl-2,4-pentanediiminato)(phosphine)copper by electrons, with its polarisability, in the gas", "formula": "C7H16CuN2P", "ligands": {"nacnac": "N,N'-dimethyl-2,4-pentanediiminato", "PH3": "phosphine"}, "about": "Each species is calculated as one molecule in vacuum, in its lowest form found. Molecules are chosen to fill series, and some have never been made.", "series": ["The ions of Cu(PH3)X, in the gas", "The ions of Cu(nacnac)L (L neutral), in the gas"], "method": {"structure": "The lowest form found of the neutral, a singlet, from starts that the learned potential OrbMol-v2 proposed. It was relaxed in ωB97X-D3(BJ), in PySCF.", "cross_section": "The binary-encounter-Bethe (BEB) model of Kim and Rudd (Phys. Rev. A 50, 3954), a formula with no fitted constant, on the binding and kinetic energies of Hartree–Fock orbitals from PySCF 2.15.1. Those are in def2-TZVP. The level with the largest share (99%) of the orbital that ωB97X-D3(BJ)'s ion lacks is moved to ωB97M-V's vertical ionisation energy, as is any that lies above that, and the others keep Hartree–Fock's energies, which are often too deep. The rates depend strongly on those levels, so they're rougher than the peak. It's the total over all the ions that a collision gives, but leaves out excitation followed by autoionisation. Orbitals of like energies are listed together. Atoms beyond Ne have that basis uncontracted, and SBKJC core potentials, after Huo and Kim (Chem. Phys. Lett. 319, 576). Ionisation from those cores is left out.", "on_G₀W₀'s_levels": "The same sum, on ωB97X-D3(BJ)'s orbitals in that basis, with their binding energies from PySCF's G₀W₀ (density-fitted, by analytic continuation), and with no level moved. Each estimates a band of the photoelectron spectrum, without spin–orbit coupling, though beyond about 20 eV a real band often breaks up into satellites. Levels that DFT puts deeper than 40 eV only keep DFT's energies, and are marked so. A level's make-up is Löwdin's, in the free atoms' orbitals.", "dipole_and_polarisability": "ωB97M-V without its VV10 term, in PySCF, with all electrons in x2c-TZVPPall and diffuse functions. The polarisability is the electronic part alone, from the dipole in small static fields."}, "checks_against_measurements": ["On 1 measured peak cross section of a transition metal's compound, BEB on Hartree–Fock's levels is off by 0.30 Å² (2.0%), but that is too few to judge. BEB on G₀W₀'s levels is off by 9.7%.", "The rates, and the cross sections away from the peak, aren't checked.", "On 23 measured first photoelectron bands of transition metals' compounds (mostly closed shells), G₀W₀ is off by a mean of 0.25 eV (2.6%) and at most 0.7 eV, which passes the limit of 5% that was set beforehand. Their deeper levels aren't checked.", "On 16 measured polarisabilities (of hydrides, halides, three metallocenes and OsO4), ωB97M-V is off by a mean of 0.31 Å³ (3.6%), which passes the limit of 6% that was set beforehand, as do its trends. It had no case like this one, so this counts as unchecked."], "doubts": ["Some of these results are doubtful; see the notes after them."], "vertical_ionisation_energy_eV": {"ωB97M-V": 6.39, "PBE0-D3(BJ)": 6.32, "r²SCAN-D4": 6.32, "B2GP-PLYP-D3(BJ)": 6.59}, "Hartree–Fock_orbitals_[binding_eV,kinetic_eV,electrons]": [[6.8, 37.6, 2, "moved to the ionisation energy"], [8.9, 120.1, 2], [10.0, 62.7, 2], [10.3, 115.3, 2], [11.2, 142.1, 2], [11.6, 90.6, 2], [12.5, 131.0, 2], [12.7, 175.8, 4], [12.7, 226.8, 2], [13.3, 41.6, 2], [13.7, 56.9, 2], [14.0, 112.6, 2], [14.4, 28.8, 6], [14.5, 40.5, 2], [15.2, 23.1, 2], [15.2, 27.8, 4], [15.7, 46.5, 2], [16.1, 26.2, 4], [16.9, 34.5, 2], [17.4, 36.4, 2], [18.4, 41.2, 2], [20.1, 41.9, 2], [23.6, 40.4, 2], [24.2, 10.8, 2], [24.6, 39.2, 2], [25.3, 36.0, 2], [26.7, 38.5, 2], [27.8, 40.6, 2], [32.4, 48.4, 4], [91.0, 137.5, 6], [139.8, 72.2, 2], [305.4, 435.9, 14], [422.1, 601.9, 4]], "BEB_cross_section_Å²": {"8 eV": 0.555, "10 eV": 1.27, "12 eV": 2.22, "15 eV": 4.14, "20 eV": 9.52, "30 eV": 17.9, "50 eV": 25.5, "70 eV": 27.6, "100 eV": 27.5, "200 eV": 22.9, "500 eV": 14.1, "1000 eV": 8.76}, "its_peak": {"eV": 82, "Å²": 27.8}, "BEB_rate_coefficient_for_Maxwellian_electrons_m³_per_s": {"kT = 2 eV": {"value": 1.6e-15, "with_the_methods'_highest_and_lowest_ionisation_energies": [1.4e-15, 1.7e-15]}, "kT = 3 eV": {"value": 8e-15, "with_the_methods'_highest_and_lowest_ionisation_energies": [7.5e-15, 8.2e-15]}, "kT = 5 eV": {"value": 4e-14, "with_the_methods'_highest_and_lowest_ionisation_energies": [3.8e-14, 4e-14]}, "kT = 10 eV": {"value": 1.9e-13, "with_the_methods'_highest_and_lowest_ionisation_energies": [1.8e-13, 1.9e-13]}}, "on_G₀W₀'s_levels": {"G₀W₀_levels_[binding_eV,kinetic_eV,electrons,make-up]": [[6.5, 43.1, 2, "46% N 2p, 44% C 2p"], [7.1, 148.4, 2, "42% Cu 3d, 32% N 2p"], [8.0, 192.5, 2, "65% Cu 3d"], [8.4, 164.1, 2, "53% Cu 3d, 21% N 2p"], [8.5, 221.8, 2, "82% Cu 3d"], [8.8, 227.0, 2, "87% Cu 3d"], [9.8, 131.4, 2, "45% Cu 3d, 28% N 2p"], [10.3, 121.3, 2, "40% Cu 3d, 36% C 2p"], [10.6, 91.2, 2, "35% N 2p, 25% Cu 3d"], [11.0, 46.1, 2, "52% C 2p, 22% N 2p"], [12.2, 38.5, 2, "52% C 2p, 29% H 1s"], [12.3, 47.3, 2, "57% C 2p, 23% H 1s"], [12.4, 57.7, 2, "44% P 3p"], [13.5, 30.2, 6, "57% C 2p, 35% H 1s"], [13.7, 27.9, 2, "61% C 2p, 34% H 1s"], [14.0, 32.8, 2, "58% C 2p, 28% H 1s"], [14.2, 42.7, 2, "52% C 2p, 29% N 2p"], [14.3, 19.9, 4, "48% H 1s, 46% P 3p"], [14.9, 26.0, 4, "57% C 2p, 25% H 1s"], [15.3, 33.6, 2, "55% C 2p, 20% N 2p"], [15.7, 34.5, 2, "54% C 2p, 23% N 2p"], [16.5, 39.5, 2, "38% C 2p, 25% N 2p"], [17.8, 42.4, 2, "49% C 2p, 22% C 2s"], [20.6, 41.5, 2, "39% C 2s, 25% H 1s"], [21.5, 10.8, 2, "58% P 3s, 36% H 1s"], [21.6, 40.6, 2, "38% C 2s, 29% H 1s"], [22.1, 36.8, 2, "41% C 2s, 27% H 1s"], [23.1, 39.5, 2, "50% C 2s, 23% H 1s"], [23.7, 41.3, 2, "53% C 2s"], [27.3, 49.2, 4, "39% N 2s, 33% C 2s"], [78.2, 137.3, 6, "100% Cu 3p", "DFT's"], [122.0, 72.0, 2, "99% Cu 3s", "DFT's"], [279.5, 435.5, 14, "99% C 1s", "DFT's"], [391.3, 601.4, 4, "100% N 1s", "DFT's"]], "BEB_cross_section_Å²": {"8 eV": 0.513, "10 eV": 1.58, "12 eV": 2.94, "15 eV": 6.02, "20 eV": 12.9, "30 eV": 22.9, "50 eV": 31.2, "70 eV": 33.2, "100 eV": 32.7, "200 eV": 26.9, "500 eV": 16.5, "1000 eV": 10.2}, "its_peak": {"eV": 78, "Å²": 33.3}, "BEB_rate_coefficient_for_Maxwellian_electrons_m³_per_s": {"kT = 2 eV": 2e-15, "kT = 3 eV": 1e-14, "kT = 5 eV": 5.3e-14, "kT = 10 eV": 2.4e-13}, "agreement": "Its first level, at 6.53 eV, is 2% above ωB97M-V's vertical ionisation energy. Its peak is 20% above that on Hartree–Fock's levels, and its rate at kT = 3 eV is 31% above theirs."}, "in_ωB97M-V": {"dipole_moment_D": 2.31, "mean_polarisability_Å³": 24.5}, "atoms_in_ωB97X-D3(BJ)_Å": "Cu 0.000 0.000 0.000; C 4.201 0.399 0.644; C 2.732 0.035 0.766; N 1.881 0.474 -0.147; C 2.390 1.297 -1.235; C 2.382 -0.766 1.877; C 1.122 -1.267 2.279; C 1.110 -2.101 3.547; N -0.013 -1.059 1.633; C -1.236 -1.637 2.170; H 4.338 1.492 0.664; H 4.788 -0.037 1.462; H 4.617 0.041 -0.310; H 1.556 1.587 -1.888; H 2.869 2.227 -0.879; H 3.130 0.764 -1.860; H 3.214 -1.036 2.529; H 0.722 -3.112 3.350; H 0.456 -1.648 4.309; H 2.118 -2.195 3.971; H -2.081 -1.357 1.525; H -1.467 -1.278 3.189; H -1.204 -2.742 2.210; P -1.642 0.498 -1.309; H -1.785 -0.234 -2.508; H -2.990 0.395 -0.894; H -1.752 1.784 -1.885", "notes_on_the_results": {"doubts": ["In the reference determinant of B2GP-PLYP-D3(BJ), Cu(nacnac)(PH3)⁺ at the neutral's structure is a mixture of spins (⟨S²⟩ is 0.94, against 0.75 for a pure doublet), which makes B2GP-PLYP-D3(BJ) less sure."]}, "run_times": ["ωB97X-D3(BJ) relaxations of a neutral species, with its vibrations, and its single points in four functionals and with spin–orbit coupling, and its ions at that structure, its Hartree–Fock orbitals and its dipole in small fields, in PySCF (27 atoms): 1,342 s on 16 vCPUs (Intel Xeon).", "ωB97X-D3(BJ) single points of a neutral and its cation, with the neutral's Hartree–Fock orbitals and G0W0 levels, in PySCF (27 atoms): 545 s on 16 vCPUs (AMD EPYC)."]}